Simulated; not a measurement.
{"material": "ZnO with Ca on 8.33% of the cation sites, as a (0001) film at 0% biaxial strain", "wanted": "its permittivity, stiffness and piezoelectric constants", "series": ["ZnO with 4 X on cation sites, in a cell of 48 formula units, as a film at 0% strain: the element X changes", "ZnO with n Ca on cation sites, in a cell of 48 formula units, as a film at 0% strain: the number n changes", "ZnO with 4 Ca on cation sites, in a cell of 48 formula units, as a film: the strain changes"], "method": "Plane-wave PAW DFT in our DFT code, at 0 K, in a neutral periodic cell of 48 formula units, Zn44Ca4O48, with a smooth cutoff centred at 570 eV (510 in HSE06). Structures were searched with the learned potential PET-MAD, and relaxed on the forces of r²SCAN+rVV10. The cations are in one fixed quasi-random arrangement. The film is a bulk cell with no surfaces, whose plane is held at this strain from the same composition's stress-free wurtzite phase (positive is tensile). Its height is free. Values in r²SCAN, PBEsol and LDA are each relaxed again in that functional, on its own lattice. Gaps are between the last filled and the first empty level on four k-points that include Γ, after a search for lower electronic states, and HSE06's are on the r²SCAN+rVV10 structures. Optical permittivities and Born charges are by perturbation theory, on k-points that our DFT code refines. The ions' harmonic response, the stiffness and the Berry phases are by finite differences on a shifted 2×2×2 k-mesh.", "definitions": "Permittivities are relative and at fixed strain, stiffnesses are at fixed field, and piezoelectric constants are the proper ones. All are those of one domain, with no part from moving walls, hopping defects or a change of phase. Axis 3 is c, from a cation to the anion that it bonds along c, and the tensors are averaged about it. d33f = e33/C33 and e31f = e31 − e33·C13/C33 are a clamped film's, kt² = e33²/(e33² + ε₀·ε33·C33), and the sound speed is the longitudinal one at open circuit. Stiffnesses are the slopes of the stress in the strained state, and C13 is that of σ3. The effective polar frequency is that at which one vibration with all the Born charges' strength would give the ions' part of the permittivity. The shifts are means along axis 3, for a field or a strain along it, and linearity is tested only there. Coordinations are Hoppe's effective ones.", "known_errors": ["Mean errors of r²SCAN+rVV10 against measurements at room temperature, with marks that were set beforehand: undoped wurtzites' stiffness, 5% on 15 values (mark 10%); undoped wurtzites' piezoelectric constants, 17% on 6 values (mark 20%); undoped wurtzites' static permittivity, 8% on 5 values (mark 15%); d33 in wurtzite alloys other than AlScN, 57% on 4 values (mark 30%), which misses; their gain in d33, 37% on 6 changes with doping (mark 50%); wurtzites' optical permittivity, 12% on 11 values (mark 10%) and 37% on 5 changes with doping (mark 50%), which misses.", "For ZnO and its alloys alone, the sizes were off by these amounts: static permittivity +12 to +18% (2 values); constants e +9 to +43% (3 values); constants d +71 to +122% (2 values); stiffness −19 to +14% (5 values); optical permittivity +13 to +20% (7 values).", "Most alloys' measured values are films' or resonators', and laboratories differ by up to about half, so that error may not all be the method's. Strained films, GaN's piezoelectric constants and hosts other than AlN, GaN and ZnO weren't checked against measurements.", "Against denser k-meshes, in three alloys, the semilocal permittivities, stiffnesses and e33 moved by 0.2% at most, and the shears' e by under 2%.", "In 8 polar cells VASP, along our DFT code's patterns of shifts, differed on average by 12.6% in the ions' part of ε33, 1.2% in e33 and 0.3% in C33.", "In 12 nitride alloys, the standard deviation between two or three quasi-random arrangements was 0 to 8% in e33, 1 to 12% in d33f and 0 to 5% in ε33."], "phases": {"wurtzite": {"static_permittivity_33": {"r²SCAN+rVV10": 9.66, "r²SCAN": 9.78, "PBEsol": 10.71, "LDA": 10.04}, "static_permittivity_11": {"r²SCAN+rVV10": 8.54, "r²SCAN": 8.63, "PBEsol": 9.56, "LDA": 9.0}, "optical_permittivity_33": {"r²SCAN+rVV10": 4.26, "r²SCAN": 4.22, "PBEsol": 4.94, "LDA": 4.8}, "optical_permittivity_11": {"r²SCAN+rVV10": 4.21, "r²SCAN": 4.16, "PBEsol": 4.86, "LDA": 4.72}, "e33_C_per_m2": {"r²SCAN+rVV10": 1.5, "r²SCAN": 1.43, "PBEsol": 1.38, "LDA": 1.47}, "e31_C_per_m2": {"r²SCAN+rVV10": -0.66, "r²SCAN": -0.63, "PBEsol": -0.63, "LDA": -0.67}, "e15_C_per_m2": {"r²SCAN+rVV10": -0.5, "r²SCAN": -0.47, "PBEsol": -0.46, "LDA": -0.5}, "d33f_pm_per_V": {"r²SCAN+rVV10": 8.12, "r²SCAN": 7.74, "PBEsol": 7.53, "LDA": 7.35}, "e31f_C_per_m2": {"r²SCAN+rVV10": -1.6, "r²SCAN": -1.48, "PBEsol": -1.43, "LDA": -1.56}, "thickness_coupling_kt2_percent": {"r²SCAN+rVV10": 12.5, "r²SCAN": 11.4, "PBEsol": 9.9, "LDA": 10.8}, "C33_GPa": {"r²SCAN+rVV10": 185, "r²SCAN": 185, "PBEsol": 184, "LDA": 200}, "C11_GPa": {"r²SCAN+rVV10": 198, "r²SCAN": 197, "PBEsol": 191, "LDA": 208}, "C12_GPa": {"r²SCAN+rVV10": 129, "r²SCAN": 124, "PBEsol": 119, "LDA": 134}, "C13_GPa": {"r²SCAN+rVV10": 115, "r²SCAN": 110, "PBEsol": 107, "LDA": 121}, "C44_GPa": {"r²SCAN+rVV10": 35, "r²SCAN": 37, "PBEsol": 35, "LDA": 36}, "sound_speed_along_c_km_per_s": {"r²SCAN+rVV10": 6.23, "r²SCAN": 6.22, "PBEsol": 6.13, "LDA": 6.31}, "gap_eV": {"r²SCAN+rVV10": 1.45, "r²SCAN": 1.5, "PBEsol": 0.98, "LDA": 1.06, "HSE06": 2.78}, "lattice_constants_A": {"r²SCAN+rVV10": [3.271, 5.208], "r²SCAN": [3.281, 5.224], "PBEsol": [3.272, 5.23], "LDA": [3.231, 5.165]}, "what_explains_them_in_r²SCAN+rVV10": {"c_over_a": 1.592, "mean_u": 0.3834, "least_and_most_buckling_of_a_column_A": [0.47, 0.65], "volume_per_cation_site_A3": 24.13, "density_g_per_cm3": 5.455, "by_element": {"Zn": {"coordination": 4.0, "bond_A": 1.971, "bader_charge_e": 1.28, "born_charge_11_33_e": [2.07, 2.11], "shift_against_O_pm_per_MV_per_cm": 0.32, "shift_against_O_pm_per_percent_of_strain": 1.25}, "Ca": {"coordination": 4.0, "bond_A": 2.199, "bader_charge_e": 1.54, "born_charge_11_33_e": [2.28, 2.36], "shift_against_O_pm_per_MV_per_cm": 0.54, "shift_against_O_pm_per_percent_of_strain": 4.13}, "O": {"coordination": 3.9, "bond_A": 1.979, "bader_charge_e": -1.3, "born_charge_11_33_e": [-2.09, -2.13]}}, "mean_stress_in_the_plane_GPa": 0.0, "effective_polar_frequency_11_33_per_cm": [402, 368], "ions'_part_of_the_permittivity_33": {"linear": 5.39, "between fields of ±1 MV/cm": 5.39}, "with_the_ions_clamped": {"e33_C_per_m2": -0.64, "C33_GPa": 290}, "ions'_part_of_e33_C_per_m2": {"linear": 2.15, "between strains of ±0.5%": 2.15}}}}, "changes": {"from": "ZnO with Ca on 8.33% of the cation sites, stress-free", "the wurtzite phase's static permittivity along c": {"r²SCAN+rVV10": 0.0, "r²SCAN": 0.0, "PBEsol": 0.0, "LDA": -0.01, "methods_agree_on_the_sign": "too close to tell"}, "the wurtzite phase's e33, in C/m²": {"r²SCAN+rVV10": 0.0, "r²SCAN": 0.0, "PBEsol": -0.01, "LDA": 0.0, "methods_agree_on_the_sign": "too close to tell"}, "the wurtzite phase's d33 with its plane clamped, in pm/V": {"r²SCAN+rVV10": 0.0, "r²SCAN": 0.0, "PBEsol": -0.01, "LDA": 0.0, "methods_agree_on_the_sign": "too close to tell"}, "the wurtzite phase's thickness coupling kt², in %": {"r²SCAN+rVV10": 0.0, "r²SCAN": 0.0, "PBEsol": 0.0, "LDA": 0.0, "methods_agree_on_the_sign": "too close to tell"}, "the wurtzite phase's C33, in GPa": {"r²SCAN+rVV10": 0, "r²SCAN": 0, "PBEsol": 0, "LDA": 0, "methods_agree_on_the_sign": "too close to tell"}}, "r²SCAN+rVV10_structure_of_the_wurtzite_phase": {"cell_A": [[9.814, 0.0, 0.0], [0.0, 11.332, 0.0], [0.0, 0.0, 10.415]], "fractional_positions": {"Zn": "0.9993 0.0027 0.9990; 0.1655 0.2503 0.9966; 0.0024 0.1678 0.2526; 0.1578 0.4150 0.2448; 0.9937 0.9996 0.5014; 0.1603 0.2517 0.5033; 0.0000 0.1679 0.7489; 0.1648 0.4186 0.7550; 0.9984 0.5008 0.9988; 0.1649 0.7489 0.9977; 0.0024 0.6670 0.2512; 0.1596 0.9151 0.2437; 0.9924 0.4984 0.5024; 0.1581 0.7531 0.5010; 0.0007 0.6647 0.7483; 0.1629 0.9163 0.7564; 0.3325 0.0001 0.0052; 0.5009 0.2465 0.0049; 0.3289 0.1723 0.2473; 0.5065 0.4082 0.2508; 0.5060 0.2447 0.4965; 0.3307 0.1604 0.7541; 0.3318 0.5018 0.0151; 0.4964 0.7519 0.9915; 0.3297 0.6781 0.2482; 0.5022 0.9207 0.2442; 0.5056 0.7533 0.5089; 0.3278 0.6689 0.7513; 0.5004 0.9177 0.7543; 0.6687 0.0008 0.9989; 0.8340 0.2486 0.0006; 0.6706 0.1641 0.2500; 0.8370 0.4107 0.2507; 0.6738 0.9974 0.5005; 0.8331 0.2485 0.5001; 0.6691 0.1597 0.7495; 0.8387 0.4141 0.7518; 0.6691 0.4965 0.0011; 0.8391 0.7533 0.9963; 0.8389 0.9214 0.2495; 0.6764 0.4995 0.5054; 0.8352 0.7502 0.5050; 0.6717 0.6700 0.7542; 0.8365 0.9177 0.7503", "Ca": "0.3325 0.9988 0.4901; 0.4986 0.4124 0.7503; 0.3279 0.5041 0.4765; 0.6668 0.6699 0.2456", "O": "0.0005 0.0059 0.1875; 0.1639 0.2513 0.1858; 0.9983 0.1642 0.4428; 0.1413 0.4082 0.4317; 0.0010 0.0019 0.6918; 0.1682 0.2511 0.6947; 0.9999 0.1678 0.9385; 0.1683 0.4187 0.9466; 0.9959 0.5024 0.1883; 0.1631 0.7500 0.1864; 0.9974 0.6631 0.4419; 0.1444 0.9111 0.4313; 0.0004 0.4990 0.6921; 0.1632 0.7531 0.6914; 0.0007 0.6653 0.9377; 0.1661 0.9169 0.9464; 0.3299 0.0029 0.1990; 0.5019 0.2435 0.1936; 0.3301 0.1868 0.4351; 0.5204 0.4093 0.4430; 0.3305 0.9947 0.7033; 0.4994 0.2273 0.6848; 0.3333 0.1663 0.9447; 0.4962 0.4159 0.9624; 0.3342 0.5018 0.2114; 0.4840 0.7609 0.1783; 0.3335 0.6948 0.4368; 0.5212 0.9099 0.4321; 0.3173 0.5083 0.6891; 0.5000 0.7495 0.6999; 0.3310 0.6638 0.9425; 0.5000 0.9205 0.9437; 0.6706 0.9998 0.1881; 0.8359 0.2462 0.1903; 0.6715 0.1615 0.4397; 0.8332 0.4123 0.4400; 0.6684 0.9946 0.6909; 0.8320 0.2485 0.6911; 0.6671 0.1674 0.9401; 0.8347 0.4143 0.9412; 0.6704 0.4841 0.1883; 0.8521 0.7607 0.1838; 0.6683 0.6656 0.4580; 0.8346 0.9128 0.4394; 0.6837 0.5073 0.6940; 0.8369 0.7524 0.6949; 0.6684 0.6665 0.9484; 0.8345 0.9192 0.9393"}}, "run_times": ["one phase's search with PET-MAD, and its r²SCAN+rVV10 relaxations in our DFT code, 2 runs (96 atoms): 113 to 169 s each on 4 vCPUs (AMD EPYC).", "one phase's r²SCAN+rVV10 relaxations in our DFT code as a clamped film, with starts and steps from PET-MAD (96 atoms): 105 s on 8 vCPUs (AMD EPYC).", "r²SCAN+rVV10 relaxations and responses to fields and strains, for 1 phase, in our DFT code (96 atoms): 109 s on one H100.", "the phases relaxed again in r²SCAN, in our DFT code, with steps from PET-MAD (96 atoms): 123 s on 8 vCPUs (Intel Xeon).", "r²SCAN relaxations and responses to fields and strains, for 1 phase, in our DFT code (96 atoms): 74 s on one H100.", "the phases relaxed again in PBEsol, in our DFT code, with steps from PET-MAD (96 atoms): 66 s on 8 vCPUs (AMD EPYC).", "PBEsol relaxations and responses to fields and strains, for 1 phase, in our DFT code (96 atoms): 68 s on one H100.", "the phases relaxed again in LDA, in our DFT code, with steps from PET-MAD (96 atoms): 101 s on 8 vCPUs (AMD EPYC).", "LDA relaxations and responses to fields and strains, for 1 phase, in our DFT code (96 atoms): 59 s on one H100.", "HSE06 single points in our DFT code, with a search for lower electronic states (96 atoms): 12 s on one H100."]}